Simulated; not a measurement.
{"formula": "Ti8NiCu3", "space_group": "P4/mmm", "property": "magnetic ground state among collinear orders", "method": {"name": "r²SCAN", "program": "dft", "known_error": "On metals of V to Ni other than oxides and halides in our tests, it told rightly whether a magnet has a net moment or is an antiferromagnet in 82 of 96, made strong magnets' net moments 14% too large on average, and gave moments to 13 of 22 that have no magnetic order. Its competing phases and elements may have used any of our builds. Put on one zero, their energies agreed within 0.13 meV per atom in nine of ten, but about one magnetic run in fifty ended in another state."}, "notes": ["The moments are spins alone, and a site's is that within a sphere whose radius is about 0.4 of its atom's shortest bond.", "A label such as Ti1 counts that element's sites, in the structure's order.", "Plain r²SCAN's moments in the antiferromagnetic metals that we tested were about right where the measured ones are large, but 1 to 2 μB too high where those are about 2 μB or less. Plain r²SCAN also gives moments, small or large, to many metals that have no magnetic order."], "caution": "Some of these results are doubtful; see the notes after them.", "values": {"magnetic_order": "antiferromagnetic", "kind_of_order_is_decided_in_this_method": false, "net_moment_μB_per_formula_unit": 0.0, "site_moments_μB": {"Ti1": [0.1, -0.1], "Ni": [0.25, -0.25]}, "list_of_orders": [{"order": "the ground state's order (spins opposed in all of the Ni–Ni pairs at 2.94 Å and all at 20.87 Å)", "energy_meV_per_magnetic_atom": -3.3}, {"order": "no moments", "energy_meV_per_magnetic_atom": 0}]}, "structure": {"cell": {"a": 2.94, "c": 20.867}, "sites": [["Ti", "2g", 0, 0, 0.1641], ["Ti", "2g", 0, 0, 0.3279], ["Ti", "2h", 0.5, 0.5, 0.0746], ["Ti", "2h", 0.5, 0.5, 0.4181], ["Ni", "1a", 0, 0, 0], ["Cu", "1b", 0, 0, 0.5], ["Cu", "2h", 0.5, 0.5, 0.2459]], "relaxed_in": "r²SCAN", "starting_structure": "a calculated one from the Materials Project"}, "ground_state": {"method": "r²SCAN", "program": "dft", "energy_above_hull_meV_per_atom": 1}, "notes_on_the_results": {"notes": ["By their coarse meshes of k-points, the list's energies can be several meV off.", "The magnetic order is undecided, since the lowest states are too close to rank with confidence. The values are for one of them. Spins are opposed in all of the Ni–Ni pairs at 2.94 Å and in none at 4.16 Å. The spins form alternating (111) layers, 2.1 Å apart. Only some starts reach its moments, and DFT often gives such a metal moments that the real one lacks, so this one's may not be real.", "This is the lowest state found from nine collinear starts. The list's distances and energies, per Ni, are from rougher runs with fewer k-points, on the structure relaxed from parallel spins. With the full k-points, and relaxed only where that promised a gain, this state lies 3.5 meV per Ni below the state without moments. Relaxing this order promised next to no gain, so its structure is the one to which the parallel start relaxed."]}}